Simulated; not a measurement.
{"formula": "SiAsSe3", "space_group": "R-3", "property": "one free layer's structure and bands, and the energy to peel it off the crystal", "method": {"name": "r²SCAN+rVV10, with HSE06 for the gap that is marked so", "program": "dft", "known_error": "In our tests its exfoliation energies lay within the wide scatter of measurements for three crystals and 35% under the one measurement for a fourth, the gaps of 11 monolayers were on average a fifth narrower than tunnelling spectra give on a substrate (which itself narrows them), and the ionisation energies of three dichalcogenides were within 0.15 eV of the usual values on a substrate, so that with the narrow gaps their affinities came out 0.4 to 0.6 eV too large, while wide-gap BN's ionisation energy was 1.5 eV too small. Those tests were all without HSE06."}, "notes": ["Here k is in the reciprocal vectors of the layer's cell.", "The layer's values leave out spin–orbit coupling.", "The shortest contact between the crystal's layers is Se–Se.", "The layer was relaxed with about 14 Å of vacuum between its images, keeping its symmetry, and wasn't tested for distortions or unstable vibrations. Its cell is converged to about 0.3% by its stress, with any steps made between relaxations in fixed cells.", "The space group and the ground state are the bulk crystal's, as are the sizes of the errors in the later notes, though their warnings about the method hold for the layer too.", "The remaining notes are on the crystal's structure and ground state.", "The gap in r²SCAN+rVV10 is typically 20 to 30% too narrow, by our tests."], "caution": "Some of these results are doubtful; see the notes after them.", "values": {"exfoliation_energy_meV_per_Å2": 14.0, "exfoliation_energy_meV_per_atom": 50, "exfoliation_energy_from_a_better_stacking_meV_per_Å2": 15.2, "layer_band_gap_eV": 2.28, "layer_gap_is_direct": false, "layer_least_direct_gap_eV": 2.49, "layer_valence_top_at": "a point 0.4 of the way from Γ to M", "layer_conduction_bottom_at": "a point near k = (0.28, 0.25)", "layer_band_gap_hse06_eV": 2.75, "layer_ionisation_energy_eV": 5.99, "layer_electron_affinity_eV": 3.71, "layer_magnetic_order": "none", "layer_thickness_between_outermost_nuclei_Å": 4.0, "layer_strain_when_freed_percent": 0.0, "layer_spacing_in_the_crystal_Å": 7.22, "shortest_contact_between_layers_Å": 3.92}, "structure": {"free_layer": {"layer_group_in_its_standard_setting": "p-3", "cell": {"a": 6.425, "b": 6.425, "gamma": 120.0}, "columns": ["element", "x", "y", "height_Å"], "atoms": [["As", 0.3333, 0.6667, -0.681], ["As", 0.6667, 0.3333, 0.681], ["Si", 0.0, 0.0, -1.155], ["Si", 0.0, 0.0, 1.155], ["Se", 0.018, 0.6788, -1.999], ["Se", 0.3212, 0.3392, -1.999], ["Se", 0.6608, 0.982, -1.999], ["Se", 0.3392, 0.018, 1.999], ["Se", 0.6788, 0.6608, 1.999], ["Se", 0.982, 0.3212, 1.999]], "relaxed_in": "r²SCAN+rVV10"}, "bulk_crystal": {"cell": {"a": 6.425, "c": 21.658}, "sites": [["As", "6c", 0, 0, 0.1943], ["Si", "6c", 0, 0, 0.447], ["Se", "18f", -0.0115, 0.3287, 0.5893]], "relaxed_in": "r²SCAN+rVV10", "starting_structure": "a guess, made by putting other elements into a known structure and scaling its cell"}}, "ground_state": {"method": "r²SCAN+rVV10", "program": "dft", "energy_above_hull_meV_per_atom": 66, "magnetic_order": "none"}, "notes_on_the_results": {"notes": ["By an estimate from runs of rigid layers, the crystal would gain 1.2 meV/Å² by sliding its layers to another stacking.", "Where the edges lie is less sure than the gap, since other valleys may come close.", "In HSE06, by the DFT code, at the same positions and without spin–orbit coupling, the layer's gap is 2.75 eV, indirect by 0.23 eV. The crystal's gap in HSE06 is 1.77 eV.", "The remaining notes are on the crystal's structure and ground state.", "The crystal's relaxation moved far from the starting structure."]}, "run_times": {"this_property": ["r²SCAN+rVV10 single point, 10 runs (10 atoms): from 9 s to 17 s (both of those: 4×4×4 k-mesh) on 4 vCPUs, summing to 1.9 min.", "r²SCAN+rVV10 relaxation in a fixed cell (10 atoms, 16 k-points, cell with vacuum, 7 steps): 21 s on 4 vCPUs (Intel Xeon).", "r²SCAN+rVV10 relaxation in a fixed cell (10 atoms, 16 k-points, cell with vacuum, 5 steps): 7 s on 16 vCPUs (AMD EPYC).", "r²SCAN+rVV10 single point with band energies, 3 runs (10 atoms, 16 k-points, cell with vacuum): from 9 s to 10 s (both of those: bands at 45 k-points) on 16 vCPUs (AMD EPYC), summing to 29 s.", "HSE06 single point with band energies, 2 runs (10 atoms): 29 s (81 k-points, bands at 5 k-points) and 30 s (12 k-points, bands at 4 k-points, cell with vacuum) on 16 vCPUs (AMD EPYC).", "Together these used 34 vCPU-minutes."]}}